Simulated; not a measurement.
{"formula": "CuCo3(PO4)4", "space_group": "Pm", "property": "phonon spectrum", "method": {"name": "harmonic phonons by finite displacements in r²SCAN+U", "program": "The DFT code for the forces and phonopy 4.13 for the interpolation, with our own scripts for the force constants and sums", "known_error": "In our tests of r²SCAN on magnetic insulators, mostly with a U, the highest optical frequency at Γ, without any longitudinal shift, was typically 1% from the measured one and at worst 35% (17 crystals), and the entropy, which lacks the spins' part, up to 22% too low (4)."}, "notes": ["The force constants are from frozen waves at 8 distinct wavevectors, on a superlattice that is at least 9 Å across.", "Its magnetic state has less symmetry than its space group, as has any distortion that comes with it, which can split modes, and where it makes two kinds of one named point, the softer is listed.", "The sums over the modes are given whether or not the crystal survives to each temperature, and leave out anharmonicity, thermal expansion and the spins' part.", "An instability between the calculated wavevectors could be missed, as could a weak one to a uniform strain.", "The Debye temperature is that of a Debye spectrum with the same mean frequency, and can lie far from the usual one, which rests on the sound waves.", "The dispersion's lines are in the reciprocal axes of the conventional cell, and run from Γ up to the wave that doubles the primitive cell. A point with * is interpolated, which is least sure for the lowest branches, and can make a real mode imaginary. On a superlattice under 10 Å across, a low mode with * can be off by half or more, as one was in our test of HfVGe. The moments make some equivalent directions unlike. Each line is only one of those, and its indices don't say which. Here the interpolation may well make the lowest modes too soft. Without the LO–TO splitting, its longitudinal modes may be too low at ζ = 0, and any interpolated point is less sure.", "Wavevectors q are in the reciprocal axes of the conventional cell.", "The remaining notes are on the crystal's structure and ground state.", "r²SCAN binds monovalent Cu in oxides too weakly against divalent Cu and the metal, by about 0.1 eV for each Cu atom in our test against measurement. So it makes Cu₂O unstable against CuO and Cu, though the real one is stable.", "In our tests on oxides, the gap in r²SCAN with a U missed measured ones by 0.5 eV on average, and was about as often too wide as too narrow.", "r²SCAN+U can choose the wrong magnetic order, or give one to a crystal that really has none."], "caution": "Some of these results are doubtful; see the notes after them.", "values": {"has_imaginary_modes": false, "highest_frequency_cm-1": 1174, "optical_frequencies_at_gamma_cm-1": [69, 89, 97, 112, 118, 135, 142, 167, 169, 176, 186, 187, 196, 218, 226, 230, 233, 238, 242, 258, 269, 279, 289, 299, 310, 318, 324, 329, 338, 339, 354, 378, 384, 402, 424, 426, 473, 494, 497, 499, 507, 517, 534, 535, 539, 549, 566, 584, 589, 629, 638, 660, 663, 870, 881, 899, 937, 942, 946, 962, 974, 982, 994, 1018, 1050, 1066, 1104, 1126, 1157], "frequencies_at_zone_boundary_cm-1": {"q = (0, 0, 1/2)": [47, 49, 54, 58, 84, 98, 99, 118, 134, 153, 157, 162, 173, 188, 196, 205, 210, 220, 227, 241, 245, 249, 258, 259, 269, 279, 308, 312, 318, 325, 338, 346, 356, 363, 377, 385, 400, 418, 431, 473, 492, 498, 502, 508, 523, 535, 539, 540, 549, 567, 583, 588, 634, 636, 661, 665, 870, 881, 899, 937, 942, 948, 962, 974, 985, 1005, 1018, 1066, 1092, 1118, 1146, 1162], "q = (1/2, 0, 1/2)": [65, 77, 87, 92, 102, 102, 107, 124, 164, 173, 174, 178, 186, 200, 201, 202, 211, 219, 220, 230, 240, 246, 251, 254, 262, 283, 287, 296, 304, 320, 332, 337, 338, 359, 368, 390, 402, 422, 445, 467, 492, 502, 510, 517, 524, 531, 535, 539, 548, 560, 581, 594, 640, 651, 662, 664, 877, 882, 890, 937, 938, 948, 964, 977, 983, 996, 1032, 1062, 1064, 1091, 1149, 1174], "q = (0, 1/2, 0)": [68, 71, 99, 101, 104, 108, 127, 136, 166, 178, 179, 180, 194, 200, 210, 214, 217, 221, 230, 231, 247, 249, 262, 275, 285, 290, 305, 308, 317, 322, 330, 339, 352, 362, 377, 387, 389, 409, 421, 455, 494, 501, 505, 508, 513, 523, 538, 540, 553, 566, 586, 590, 640, 650, 662, 672, 920, 923, 932, 940, 948, 965, 972, 975, 991, 1012, 1028, 1034, 1069, 1094, 1116, 1142], "q = (1/2, 0, 0)": [69, 72, 83, 108, 112, 116, 118, 132, 154, 172, 172, 174, 190, 191, 199, 206, 208, 215, 224, 234, 236, 238, 239, 241, 252, 273, 292, 304, 317, 321, 331, 332, 338, 339, 396, 402, 411, 422, 446, 468, 495, 499, 502, 512, 523, 531, 535, 539, 546, 561, 578, 590, 637, 655, 661, 667, 877, 882, 890, 937, 938, 948, 964, 977, 985, 1000, 1031, 1058, 1070, 1096, 1148, 1168], "q = (0, 1/2, 1/2)": [78, 79, 96, 101, 119, 120, 125, 130, 153, 171, 182, 182, 190, 200, 210, 213, 226, 228, 232, 236, 242, 248, 254, 261, 280, 282, 305, 310, 323, 325, 338, 340, 354, 360, 378, 382, 393, 409, 421, 454, 494, 501, 504, 510, 524, 530, 530, 536, 552, 565, 584, 587, 640, 651, 662, 673, 919, 924, 933, 938, 947, 960, 972, 973, 986, 1009, 1034, 1036, 1070, 1097, 1118, 1145], "q = (1/2, 1/2, 0)": [87, 104, 116, 118, 144, 149, 152, 161, 164, 173, 184, 188, 194, 198, 199, 200, 213, 214, 218, 224, 238, 242, 254, 256, 275, 282, 303, 306, 318, 320, 328, 336, 344, 345, 380, 394, 404, 410, 437, 461, 500, 506, 508, 512, 517, 522, 529, 531, 546, 559, 587, 588, 651, 655, 665, 671, 913, 924, 932, 935, 942, 958, 970, 973, 993, 1002, 1030, 1038, 1063, 1090, 1132, 1154], "q = (1/2, 1/2, 1/2)": [89, 98, 114, 126, 129, 133, 145, 157, 166, 179, 185, 187, 190, 192, 202, 206, 214, 219, 222, 223, 249, 255, 260, 262, 276, 277, 293, 307, 319, 327, 337, 339, 349, 352, 368, 371, 391, 408, 436, 462, 502, 507, 508, 512, 517, 524, 529, 532, 548, 558, 589, 592, 649, 654, 663, 671, 913, 925, 932, 936, 941, 958, 970, 972, 991, 1002, 1029, 1037, 1062, 1087, 1134, 1158]}, "dispersion_cm-1": {"(ζ, 0, 0)": {"ζ = 0": [0, 0, 0, 69, 89, 97, 112, 118, 135, 142, 167, 169, 176, 186, 187, 196, 218, 226, 230, 233, 238, 242, 259, 269, 279, 289, 299, 310, 318, 324, 329, 338, 339, 354, 378, 384, 402, 424, 426, 473, 495, 497, 499, 507, 517, 534, 535, 539, 549, 566, 584, 589, 629, 638, 660, 663, 870, 881, 899, 937, 942, 946, 962, 974, 982, 994, 1018, 1050, 1066, 1104, 1126, 1157], "ζ = 1/4*": [39, 52, 73, 84, 105, 108, 118, 128, 139, 148, 168, 173, 184, 188, 190, 202, 215, 219, 226, 233, 239, 240, 253, 256, 259, 287, 296, 306, 317, 324, 329, 330, 341, 346, 388, 396, 406, 421, 436, 470, 495, 498, 501, 508, 520, 533, 535, 540, 548, 563, 579, 590, 635, 643, 660, 669, 873, 881, 895, 937, 940, 946, 963, 975, 984, 999, 1022, 1055, 1066, 1105, 1137, 1159], "ζ = 1/2": [69, 72, 83, 108, 112, 116, 118, 132, 154, 172, 172, 174, 190, 191, 199, 206, 208, 215, 224, 234, 236, 238, 239, 241, 252, 273, 292, 304, 317, 321, 331, 332, 338, 339, 396, 402, 411, 422, 446, 468, 495, 499, 502, 512, 523, 531, 535, 539, 546, 561, 578, 590, 637, 655, 661, 667, 877, 882, 890, 937, 938, 948, 964, 977, 985, 1000, 1031, 1058, 1070, 1096, 1148, 1168]}, "(0, ζ, 0)": {"ζ = 0": [0, 0, 0, 69, 89, 97, 112, 118, 135, 142, 167, 169, 176, 186, 187, 196, 218, 226, 230, 233, 238, 242, 259, 269, 279, 289, 299, 310, 318, 324, 329, 338, 339, 354, 378, 384, 402, 424, 426, 473, 495, 497, 499, 507, 517, 534, 535, 539, 549, 566, 584, 589, 629, 638, 660, 663, 870, 881, 899, 937, 942, 946, 962, 974, 982, 994, 1018, 1050, 1066, 1104, 1126, 1157], "ζ = 1/4*": [27, 47, 72, 91, 111, 118, 127, 146, 153, 160, 162, 171, 178, 188, 194, 212, 217, 222, 227, 234, 238, 242, 264, 272, 282, 286, 301, 312, 317, 321, 324, 336, 350, 362, 378, 385, 397, 423, 429, 457, 484, 495, 508, 510, 518, 523, 531, 544, 551, 567, 585, 590, 637, 643, 661, 668, 892, 907, 909, 944, 947, 949, 969, 978, 991, 998, 1019, 1047, 1066, 1099, 1121, 1148], "ζ = 1/2": [68, 71, 99, 101, 104, 108, 127, 136, 166, 178, 179, 180, 194, 200, 210, 214, 217, 221, 230, 231, 247, 249, 262, 275, 285, 290, 305, 308, 317, 322, 330, 339, 352, 362, 377, 387, 389, 409, 421, 455, 494, 501, 505, 508, 513, 523, 538, 540, 553, 566, 586, 590, 640, 650, 662, 672, 920, 923, 932, 940, 948, 965, 972, 975, 991, 1012, 1028, 1034, 1069, 1094, 1116, 1142]}, "(0, 0, ζ)": {"ζ = 0": [0, 0, 0, 69, 89, 97, 112, 118, 135, 142, 167, 169, 176, 186, 187, 196, 218, 226, 230, 233, 238, 242, 259, 269, 279, 289, 299, 310, 318, 324, 329, 338, 339, 354, 378, 384, 402, 424, 426, 473, 495, 497, 499, 507, 517, 534, 535, 539, 549, 566, 584, 589, 629, 638, 660, 663, 870, 881, 899, 937, 942, 946, 962, 974, 982, 994, 1018, 1050, 1066, 1104, 1126, 1157], "ζ = 1/4*": [25, 29, 56, 65, 79, 97, 108, 118, 134, 147, 162, 165, 172, 189, 190, 200, 215, 220, 229, 237, 242, 244, 258, 269, 272, 283, 307, 309, 318, 322, 338, 340, 352, 355, 376, 385, 403, 420, 429, 473, 493, 497, 500, 507, 521, 535, 537, 539, 549, 566, 582, 589, 631, 637, 660, 664, 870, 881, 899, 937, 942, 946, 961, 974, 985, 1001, 1017, 1065, 1075, 1109, 1132, 1163], "ζ = 1/2": [47, 49, 54, 58, 84, 98, 99, 118, 134, 153, 157, 162, 173, 188, 196, 205, 210, 220, 227, 241, 245, 249, 258, 259, 269, 279, 308, 312, 318, 325, 338, 346, 356, 363, 377, 385, 400, 418, 431, 473, 492, 498, 502, 508, 523, 535, 539, 540, 549, 567, 583, 588, 634, 636, 661, 665, 870, 881, 899, 937, 942, 948, 962, 974, 985, 1005, 1018, 1066, 1092, 1118, 1146, 1162]}}, "density_of_states": {"bin_width_cm-1": 100, "percent_of_modes": [5, 16, 17, 13, 7, 14, 6, 0, 2, 11, 6, 3]}, "mean_frequency_cm-1": 484, "mean_frequency_by_element_cm-1": {"Cu": 251, "Co": 244, "P": 609, "O": 513}, "debye_temperature_of_the_mean_frequency_K": 929, "widest_gap_cm-1": 197, "branch_groups": [{"branches": 39, "range_cm-1": [0, 447], "kinetic_energy_percent": {"O": 61, "Co": 21, "P": 11}}, {"branches": 1, "range_cm-1": [454, 473], "kinetic_energy_percent": {"O": 73, "Cu": 12, "P": 11}}, {"branches": 10, "range_cm-1": [484, 567], "kinetic_energy_percent": {"O": 77, "P": 19}}, {"branches": 2, "range_cm-1": [578, 596], "kinetic_energy_percent": {"O": 74, "P": 18}}, {"branches": 4, "range_cm-1": [629, 673], "kinetic_energy_percent": {"O": 70, "P": 21}}, {"branches": 16, "range_cm-1": [870, 1174], "kinetic_energy_percent": {"O": 71, "P": 28}}], "zero_point_energy_meV_per_atom": 90.1, "vibrational_free_energy_meV_per_atom": {"50 K": 90, "100 K": 89, "200 K": 82, "298 K": 69, "600 K": -3, "1000 K": -149}, "vibrational_entropy_J_per_K_mol_atoms": {"50 K": 0.9, "100 K": 3.6, "200 K": 9.9, "298 K": 15.7, "600 K": 29.1, "1000 K": 40.8}, "isochoric_heat_capacity_J_per_K_mol_atoms": {"50 K": 2.0, "100 K": 6.2, "200 K": 12.5, "298 K": 16.3, "600 K": 21.7, "1000 K": 23.6}, "isochoric_specific_heat_at_298_K_J_per_g_K": 0.632, "mean_on_site_force_constant_N_per_m": {"Cu": 350, "Co": 273, "P": 903, "O": 338}, "rms_displacement_along_one_axis_at_298_K_Å": null, "rms_displacement_along_one_axis_at_0_K_Å": null, "rms_displacement_by_axis_at_298_K_Å": null}, "structure": {"cell": {"a": 4.776, "b": 5.814, "c": 9.816, "beta": 93.09}, "sites": [["Cu", "1a", -0.0167, 0, 0.0042], ["Co", "1a", 0.2908, 0, 0.5221], ["Co", "1b", 0.4162, 0.5, 0.0946], ["Co", "1b", 0.7743, 0.5, 0.5952], ["P", "1a", 0.4599, 0, 0.2068], ["P", "1a", 0.7765, 0, 0.7066], ["P", "1b", 0.248, 0.5, 0.4058], ["P", "1b", 0.9295, 0.5, 0.9047], ["O", "1a", 0.0871, 0, 0.6886], ["O", "1a", 0.1383, 0, 0.1758], ["O", "1a", 0.5058, 0, 0.3609], ["O", "1a", 0.7258, 0, 0.8598], ["O", "1b", 0.1841, 0.5, 0.2536], ["O", "1b", 0.5686, 0.5, 0.4299], ["O", "1b", 0.6202, 0.5, 0.9228], ["O", "1b", 1.001, 0.5, 0.7544], ["O", "2c", 0.0962, 0.3023, 0.9814], ["O", "2c", 0.1108, 0.2923, 0.478], ["O", "2c", 0.5901, 0.2135, 0.1414], ["O", "2c", 0.6122, 0.2024, 0.6336]], "relaxed_in": "r²SCAN+U (U = 2.3 eV on Co)", "starting_structure": "a calculated one from the Alexandria database"}, "ground_state": {"method": "r²SCAN+U", "program": "dft", "energy_above_hull_meV_per_atom": 82, "magnetic_order": "antiferromagnetic", "kind_of_order_is_decided_in_this_method": false}, "notes_on_the_results": {"notes": ["No Born charges could be had, so the LO–TO splitting is left out near Γ, and the top of each band of modes may be too low. So may the highest frequency, and any gap between the bands may be too wide or not be real.", "No mode is imaginary at the wavevectors that were calculated. Between them the interpolation dips to 6i cm⁻¹ in a few modes, which is probably its own error.", "The zone's boundary is listed only where a wave doubles the cell. The softest mode there has 41% of its kinetic energy on O, 33% on Co and 19% on P, and moves the atoms mostly along a.", "The displacements are unsettled and may be far off, and the sums at 50 to 200 K are less sure than the rest, since they rest on the longest waves, which the interpolation makes too soft.", "The forces are those of its calculated antiferromagnetic order at 0 K.", "The remaining notes are on the crystal's structure and ground state.", "Started from a learned potential's guess instead, DFT relaxes the crystal into another form, with space group Pm and 11.42 Å³ per atom, which is 12 meV per atom lower, and which the energy above the hull doesn't count.", "In its magnetic order, a distortion shifts atoms by up to 0.01 Å, which is averaged out in the structure that is given."]}, "run_times": {"this_property": ["r²SCAN+U single point, 649 runs (spin-polarised): from 2.4 min (48 atoms, 120 k-points) to 43 min (96 atoms, 60 k-points) on 16 vCPUs, summing to 161 h.", "PBEsol+U single point, 8 runs (48 atoms, spin-polarised): from 33 s (18 k-points) to 3.1 min (96 k-points) on 16 vCPUs (Intel Xeon), summing to 10 min.", "PBEsol+U search for the lowest filling of the orbitals (48 atoms, 8 k-points, spin-polarised, light settings): 2.8 min on 16 vCPUs (Intel Xeon).", "PBEsol+U relaxation (48 atoms, 45 k-points, spin-polarised, 7 steps): 86 s on 16 vCPUs (AMD EPYC).", "PBEsol+U single point with band energies, 2 runs (48 atoms, 96 k-points, spin-polarised): 4.2 min (bands at 53 k-points) and 7.4 min (bands at 181 k-points) on 16 vCPUs (Intel Xeon).", "phonopy, phonon spectrum and thermal properties from given force constants (24 atoms): 2 s on 4 vCPUs (AMD EPYC).", "phonopy, phonon density of states from given force constants (24 atoms): 2 s on 4 vCPUs (AMD EPYC).", "phonopy, phonon dispersion from given force constants (24 atoms): 1 s on 4 vCPUs (AMD EPYC).", "Together these used 2575 vCPU-hours."]}}